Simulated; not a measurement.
{"material": "rutile TiO₂ with 2 Al for Ti and 1 O vacancy in 16 formula units, in the lowest arrangement found, as a (001) film clamped to the lattice of RuO₂", "wanted": "its permittivity, soft modes and gap, as a capacitor's dielectric", "series": ["rutile TiO₂ with 2 Al for Ti and 1 O vacancy in 16 formula units, in the lowest arrangement found, as a (hkl) film clamped to the lattice of RuO₂: the film's plane changes", "rutile TiO₂ with n times 2 Al for Ti and 1 O vacancy, in the lowest arrangement found, as a (001) film clamped to the lattice of RuO₂: the share changes"], "method": "Plane-wave PAW DFT in VASP 6.6.1 (a patched build, r10), at 0 K and without spin, in a neutral periodic cell, Ti₁₄Al₂O₃₁. It has a cutoff of 600 eV, mostly the GW potentials, a correction for Pulay stress, and 8 k-points, moved a quarter of a step off Γ. The learned potential PET-MAD relaxed all 44 distinct arrangements of the added and missing atoms, and the film keeps the stress-free cell's. It then searched for distortions from 33 shaken starts, and PBEsol relaxed its lowest minimum. The arrangements had two searches, of which the second and longer favoured symmetric ones, and replaced the first only if PBEsol put it 3 meV per formula unit lower. Each functional relaxed the atoms and the lattice itself, and went on downhill wherever a vibration at Γ was unstable, alone or with a strain, whose stiffness was taken from the learned potential. So only distortions with this cell's period were tried. The film is a bulk cell with no surfaces, which can stretch and shear out of its plane. Its strain is counted from the stress-free cell's lattice in the same functional, with the shear that its dopants' order gives it, and is positive in tension. The electrode gives only its lattice, which is relaxed in that functional without spin. The misfit is between the two crystals' lattices, each averaged to its ideal phase's symmetry. Force constants are by central differences: along all 138 directions in PBEsol, and along the soft and polar ones (14 in r²SCAN+rVV10 and 14 in the LDA) in the others, with PBEsol's between the rest. Optical permittivities and Born charges are by perturbation theory, which VASP doesn't have for meta-GGAs. So each permittivity that is labelled r²SCAN+rVV10 has that functional's structure and forces, but PBEsol's optical part and Born charges on that structure. For fields of 1 MV/cm, the atoms are relaxed at fixed strain under the field's forces on their zero-field Born charges, with the symmetry that the field leaves. Gaps are on a finer mesh through Γ. A hybrid's is for the r²SCAN+rVV10 structure, as PBEsol's gap there plus the hybrid's change from it on a coarse mesh. The dielectric-dependent hybrid is PBE0 with its share of exact exchange set to 1 over PBEsol's mean optical permittivity there.", "definitions": "Permittivities are relative and at fixed strain, for one domain with classical ions at 0 K, and have no part from moving walls, hopping defects or carriers. a, b and c are the conventional axes of the ideal rutile structure, as this cell deforms them. Where it shears them, values along a, b and c are along the three perpendicular directions that lie nearest to them. A mean is a third of the trace. A numerical range is for every force constant being 0.1 eV/Å² stiffer or softer, and a permittivity is given as over a value where a direction that carries a dipole is too flat to resolve. The permittivity between two fields is the change in electric displacement over the change in field, each applied to the relaxed cell. An axis's soft mode is the lowest transverse vibration that gives at least a tenth of the ions' permittivity along it, or else the one that gives most. Where several give about a tenth, a slight change in the forces can change which that is. Even with no strain, a film's plane can split equal vibrations, and so their share. A negative frequency is an imaginary one. A polar distortion is one that allows a polarisation which the ions on their ideal sites wouldn't, and may be only a dopant's off-centring. Shifts are from the nearest ideal sites, less the anions' mean shift. Their polarisation has no part from the electrons, and includes that of the atoms that move around a dopant or vacancy, which isn't ferroelectricity. Space groups hold within 0.012 Å, and coordinations are Hoppe's effective ones. A cell's framework is the bonds of the cations on Ti's sites, up to 1.3 times each one's mean length. The cell counts as its phase while it keeps most of the ideal framework's bonds, gains few others, and keeps roughly its shape, so it may be tilted, distorted, or rebuilt around a dopant.", "known_errors": ["Against measurements, where the first method is judged by marks that were set beforehand. In these checks alone, a cell with any polar distortion counts as having a 1/ε of 0, since none of the measured crystals is ferroelectric.", "1/ε of rutile, anatase, SnO₂ and GeO₂ at room temperature, in r²SCAN+rVV10, PBEsol and the LDA: 7 values are off by a mean 27%, 31% and 21%, or with signs −23%, −31% and −19% (mark 20%). That misses.", "1/ε of rutile, titanates and BaZrO₃ under 50 K, in r²SCAN+rVV10, PBEsol and the LDA: 6 values are off by a mean 32%, 49% and 31%, or with signs −27%, −49% and −2.7% (mark 20%). That misses.", "1/ε between undoped oxides or their axes, in r²SCAN+rVV10, PBEsol and the LDA: 20 changes are off by 23%, 24% and 26% of their mean size (mark 50%); the sign is right in 20, 20 and 20 of 20 (mark 80%). That passes. Scored again afterwards, with each polar cell's own permittivity: 20 changes are off by 24%, 26% and 26% of their mean size; the sign is right in 20, 19 and 20 of 20.", "1/ε with doping or alloying, in rutile, perovskites and MgO, where Al in rutile has only a sign, in r²SCAN+rVV10, PBEsol and the LDA: 7 changes are off by 132%, 122% and 136% of their mean size (mark 50%); the sign is right in 8, 5 and 7 of 10 (mark 80%). That misses. Scored again afterwards, with each polar cell's own permittivity: 7 changes are off by 62%, 72% and 63% of their mean size; the sign is right in 8, 6 and 7 of 10.", "Anatase's soft mode under strain, with no measurement on strained rutile, in r²SCAN+rVV10, PBEsol and the LDA: 3 changes are off by 113%, 121% and 62% of their mean size (mark 50%); the sign is right in 3, 3 and 3 of 3 (mark 100%). That misses.", "SrTiO₃'s permittivity between ±1 MV/cm at room temperature, from a fit that is probably extrapolated, and which of two directions in rutile a field lowers more, in r²SCAN+rVV10, PBEsol and the LDA: 1 value is off by 39%, 54% and 17%, or with signs 39%, 54% and 17% (mark 30%); the sign is right in 1, 1 and 1 of 1 (mark 100%). That misses.", "Undoped oxides' soft modes at room temperature, in r²SCAN+rVV10, PBEsol and the LDA: 11 values are off by a mean 17%, 27% and 15%, or with signs −14%, −27% and −9% (mark 15%). That misses.", "Lattice constants from rutile to RuO₂, IrO₂ and SnO₂, in r²SCAN+rVV10, PBEsol and the LDA: 6 changes are off by 10%, 17% and 16% of their mean size (mark 20%); the sign is right in 6, 6 and 6 of 6 (mark 100%). That passes.", "Undoped oxides' lattice constants at room temperature, in r²SCAN+rVV10, PBEsol and the LDA: 12 values are off by a mean 0.2%, 0.3% and 1.2%, or with signs −0.2%, −0.3% and −1.2% (mark 0.5%). That passes.", "Undoped oxides' optical permittivity, which for the first method is PBEsol's on its structure, in r²SCAN+rVV10, PBEsol and the LDA: 7 values are off by a mean 15%, 16% and 15%, or with signs 15%, 16% and 15% (mark 10%). That misses.", "Undoped oxides' gaps, mostly optical ones, in HSE06, the dielectric-dependent hybrid, r²SCAN+rVV10, PBEsol and the LDA: 18 values are off by a mean 8%, 6%, 29%, 42% and 40%, or with signs −2.6%, 3.0%, −29%, −42% and −40% (mark 10%); 11 changes are off by 38%, 20%, 38%, 48% and 43% of their mean size (mark 50%); the sign is right in 10, 11, 10, 9 and 10 of 11 (mark 80%). That passes.", "Undoped rutile TiO₂ is much too soft here. Its permittivity in r²SCAN+rVV10 is about 270 along a and 440 along c, against a measured 90 and 167 at room temperature, and 115 and 251 at 4 K (Samara and Peercy). So it probably turns polar too readily with strain or dopants. In PBEsol even the stress-free crystal distorts, by its vibration at (½, ½, ¼), which the real one doesn't.", "A ferroelectric cell's permittivity is that of one frozen domain. So a dopant or strain that makes it more polar can lower it here, and yet raise it at room temperature, by bringing the Curie point nearer. No such permittivity has a check against measurements.", "A finer k-mesh moved a soft mode's force constant by up to 0.1 eV/Å² in rutile, anatase and SrTiO₃, which is about 3% of a permittivity of 100, and 30% of one of 1,000. Equivalent axes can differ by as much. Four cases were repeated whole on finer meshes, which moved their gaps by under 1%.", "In the first 63 repeats in Quantum ESPRESSO, with other potentials, PBEsol's 1/ε differed by a median 3%. Soft crystals differed more: KTaO₃'s permittivity was about 330 here and 2,500 there, and BaO's 109 and 75.", "A doped cell is one arrangement, and not an average over them. So the arrangement, and the cell's shape, can decide the sign of a change, and of a trend with the share.", "The learned potential slightly favours polar forms. Of the first 135 cells that were searched again from another seed, two ended lower, by 1 and 4 meV per formula unit. "], "doubts": ["Some of these results are doubtful; see the notes after them."], "principal_static_permittivities": {"r²SCAN+rVV10": [57.6, 76.9, 323], "LDA": [59.9, 71.2, 266]}, "optical_permittivity_along_a_b_c": {"LDA": [6.45, 6.45, 7.69]}, "soft_mode_along_a_b_c_per_cm": {"r²SCAN+rVV10": [92, 92, 57], "LDA": [90, 90, 63]}, "its_share_of_the_ions'_permittivity": {"r²SCAN+rVV10": [0.26, 0.26, 0.54], "LDA": [0.22, 0.22, 0.36]}, "gap_eV": {"r²SCAN+rVV10": 2.36, "LDA": 1.94, "HSE06": 3.56, "dielectric-dependent hybrid": 3.33}, "dielectric-dependent_hybrid's_share_of_exact_exchange": 0.147, "space_group": {"r²SCAN+rVV10": "Fmm2, whose arrangement is itself polar", "PBEsol": "Cm, with a polar distortion", "LDA": "Fmm2, whose arrangement is itself polar"}, "a_b_c_A": {"r²SCAN+rVV10": [4.466, 4.466, 2.987], "LDA": [4.43, 4.43, 2.961]}, "angles_deg": {"r²SCAN+rVV10": [90.0, 90.0, 88.9], "LDA": [90.0, 90.0, 88.9]}, "volume_per_formula_unit_A3": {"r²SCAN+rVV10": 29.78, "LDA": 29.06}, "polarisation_of_the_ions'_shifts_by_formal_charges_uC_per_cm2": {"r²SCAN+rVV10": 7.4, "LDA": 7.4}, "as_a_film": {"normal_along_a_b_c": [0.0, 0.0, 1.0], "electrode's_a_A": {"r²SCAN+rVV10": [4.466], "LDA": [4.43]}, "strain_of_a_that_sets_the_plane_percent": {"r²SCAN+rVV10": [-2.24], "LDA": [-2.33]}, "energy_over_the_stress-free_cell_meV_per_formula_unit": {"r²SCAN+rVV10": 33.4, "LDA": 35.7}}, "what_explains_them_in_r²SCAN+rVV10": {"by_element": {"Al": {"shortest_bond_A": 1.866, "coordination": 6.0, "largest_shift_A": 0.06}, "Ti": {"shortest_bond_A": 1.751, "coordination": 5.6, "largest_shift_A": 0.41}, "O": {"largest_shift_A": 0.21}}, "framework's_bonds": {"ideal": 93, "lost": 0, "new": 0}, "cations_on_the_sites_beside_each_anion_vacancy": ["Ti Ti Ti"], "valence_edge": {"elements'_shares": {"O": 0.99}}, "conduction_edge": {"elements'_shares": {"Ti": 0.95}}}, "r²SCAN+rVV10_structure": {"cell_A": [[4.508, 4.508, 5.973], [4.508, 4.508, -5.973], [-4.424, 4.424, -5.973]], "fractional_positions": {"Al": "0.1251 0.3668 0.0000; 0.3668 0.1251 0.0000", "Ti": "0.0072 0.0072 0.0000; 0.1203 0.8726 0.4971; 0.0015 0.4892 0.5123; 0.3697 0.6232 0.4971; 0.2454 0.2454 0.5000; 0.6232 0.3697 0.5029; 0.4892 0.0015 0.4877; 0.8726 0.1203 0.5029; 0.2704 0.7611 0.0000; 0.6329 0.9199 0.0000; 0.4766 0.4766 0.0000; 0.9199 0.6329 0.0000; 0.7611 0.2704 0.0000; 0.7454 0.7454 0.5000", "O": "0.0948 0.0948 0.5000; 0.2224 0.2730 0.6996; 0.4723 0.0168 0.7036; 0.0168 0.4723 0.2964; 0.1203 0.5885 0.0000; 0.2730 0.2224 0.3004; 0.1496 0.1496 0.0000; 0.3393 0.3393 0.0000; 0.5885 0.1203 0.0000; 0.0263 0.9648 0.8067; 0.2936 0.7255 0.8060; 0.1509 0.6479 0.5030; 0.3384 0.8508 0.4876; 0.5314 0.4877 0.8060; 0.2196 0.7715 0.1933; 0.3992 0.3992 0.5000; 0.5948 0.5948 0.5000; 0.7715 0.2196 0.8067; 0.4877 0.5314 0.1940; 0.6479 0.1509 0.4970; 0.8508 0.3384 0.5124; 0.7255 0.2936 0.1940; 0.9648 0.0263 0.1933; 0.7204 0.7686 0.7036; 0.9726 0.5228 0.6996; 0.5228 0.9726 0.3004; 0.4040 0.9123 0.0000; 0.7686 0.7204 0.2964; 0.8408 0.8408 0.0000; 0.9123 0.4040 0.0000; 0.8992 0.8992 0.5000"}}, "notes_on_the_results": {"doubts": ["In PBEsol a vibration that carries a dipole is so soft that the static permittivity normal to the film is uncertain by more than 20%.", "The functionals differ more than twofold on the static permittivity normal to the film.", "The cell has a polar distortion in PBEsol but not in r²SCAN+rVV10 and the LDA, so their static permittivities may lie on opposite sides of a polar instability.", "In r²SCAN+rVV10, PBEsol and the LDA the cell is polar, so its permittivity may be a frozen ferroelectric's, and far from that at room temperature."]}, "run_times": ["a search with the learned potential PET-MAD, 3 runs (12 to 47 atoms): 31 to 302 s each on 16 vCPUs (AMD EPYC).", "a search with the learned potential PET-MAD (47 atoms): 489 s on 32 vCPUs (AMD EPYC).", "PBEsol relaxation in VASP, 7 runs (47 atoms): 439 to 1,021 s each on 32 vCPUs (AMD EPYC, Intel Xeon).", "PBEsol forces on displaced atoms in VASP, 26 runs (47 atoms): 895 to 2,629 s each on 32 vCPUs (AMD EPYC, Intel Xeon).", "PBEsol relaxation in VASP (12 atoms): 276 s on 16 vCPUs (AMD EPYC).", "r²SCAN+rVV10 relaxation in VASP, 4 runs (47 atoms): 1,688 to 2,452 s each on 32 vCPUs (AMD EPYC).", "PBEsol permittivity and Born charges by perturbation theory in VASP, 3 runs (47 atoms): 2,045 to 4,740 s each on 32 vCPUs (AMD EPYC, Intel Xeon).", "r²SCAN+rVV10 forces on displaced atoms in VASP, 10 runs (47 atoms): 873 to 1,734 s each on 32 vCPUs (AMD EPYC, Intel Xeon).", "r²SCAN+rVV10 relaxation in VASP (12 atoms): 988 s on 16 vCPUs (AMD EPYC).", "r²SCAN+rVV10 relaxation under constant forces in VASP, 2 runs (47 atoms): 1,241 to 2,399 s each on 32 vCPUs (AMD EPYC).", "r²SCAN+rVV10 levels on a fine mesh in VASP (47 atoms): 1,288 s on 32 vCPUs (AMD EPYC).", "PBEsol relaxation under constant forces in VASP, 2 runs (47 atoms): 1,192 to 1,239 s each on 32 vCPUs (AMD EPYC).", "PBEsol levels on a fine mesh in VASP, 3 runs (47 atoms): 510 to 790 s each on 32 vCPUs (AMD EPYC).", "LDA relaxation in VASP, 2 runs (47 atoms): 761 to 993 s each on 32 vCPUs (AMD EPYC).", "LDA forces on displaced atoms in VASP, 5 runs (47 atoms): 435 to 1,333 s each on 32 vCPUs (AMD EPYC, Intel Xeon).", "LDA relaxation in VASP (12 atoms): 507 s on 16 vCPUs (AMD EPYC).", "LDA permittivity and Born charges by perturbation theory in VASP (47 atoms): 2,946 s on 32 vCPUs (Intel Xeon).", "LDA relaxation under constant forces in VASP (47 atoms): 817 s on 32 vCPUs (AMD EPYC).", "LDA levels on a fine mesh in VASP (47 atoms): 728 s on 32 vCPUs (AMD EPYC).", "HSE06 single point in VASP, 2 runs (47 atoms): 1,633 to 1,824 s each on 32 vCPUs (AMD EPYC).", "dielectric-dependent hybrid single point in VASP (47 atoms): 1,451 s on 32 vCPUs (AMD EPYC)."]}